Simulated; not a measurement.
{"formula": "ScIr2", "space_group": "Fd-3m", "property": "relaxed structure and ground state", "method": {"name": "revPBE+D3", "program": "dft", "in_general": "The crystal is relaxed with density functional theory in a plane-wave PAW code, using revPBE+D3, with spin. That is revPBE, a GGA functional, with the D3(BJ) correction for dispersion forces. DFT starts from a learned potential's guess (PET-MAD or PET-OMat) where that lies near the starting structure, and from the starting structure too where the guess goes far. A few collinear magnetic orders are tried wherever a moment survives, and the relaxation keeps the starting symmetry unless such an order lowers it. All this is at 0 K, for perfectly ordered crystals, without zero-point energy, spin–orbit coupling or a Hubbard U."}, "structure": {"origin_choice": 2, "cell": {"a": 7.306}, "sites": [["Sc", "8a", 0.125, 0.125, 0.125], ["Ir", "16d", 0.5, 0.5, 0.5]], "relaxed_in": "revPBE+D3", "starting_structure": "a measured one from the Crystallography Open Database", "before_relaxation": {"space_group": "Fd-3m", "origin_choice": 2, "cell": {"a": 7.348}, "sites": [["Sc", "8a", 0.125, 0.125, 0.125], ["Ir", "16d", 0.5, 0.5, 0.5]]}}, "values": {"volume_Å3_per_atom": 16.25, "density_g_per_cm3": 14.63, "formation_energy_eV_per_atom": -0.714, "band_gap_eV": 0.0, "magnetic_order": "none"}, "measured": ["Measured at an unlisted temperature: a = 7.348 Å (Compton and Matthias, Acta Crystallographica 12, 651, 1959; COD 2310175). The relaxed volume is 1.7% smaller."], "notes_on_the_results": {"notes": ["Relaxed ScIr₂: space group Fd-3m, 6 atoms in the primitive cell, 16.25 Å³ per atom, 14.63 g/cm³", "Neighbours: Sc has 12 Ir at 3.03 Å and 4 Sc at 3.16 Å. Ir has 6 Ir at 2.58 Å and 6 Sc at 3.03 Å [icosahedron].", "Formation energy: −0.714 eV per atom, from hcp Sc (space group P6_3/mmc) and fcc Ir (space group Fm-3m).", "Magnetism: no moments. No lower state came from starting with parallel spins.", "Band gap (revPBE+D3): none, so it is a metal. The density of states at the Fermi level, averaged over about 0.1 eV, is 0.62 per eV per atom."]}, "run_times": {"this_calculation": ["revPBE+D3 single point, 5 runs (6 atoms): from 4 s (7×7×7 k-mesh, light settings) to 5 s (1,024 k-points) on 4 vCPUs (Intel Xeon), summing to 23 s.", "revPBE+D3 relaxation (6 atoms, 7×7×7 k-mesh, 5 steps): 5 s on 4 vCPUs (Intel Xeon).", "revPBE+D3 single point with band energies (6 atoms, 8×8×8 k-mesh, bands at 96 k-points): 6 s on 4 vCPUs (Intel Xeon).", "s-dftd3, D3 dispersion energies at several volumes (6 atoms): 1 s on 4 vCPUs (AMD EPYC).", "Together these used 2.3 vCPU-minutes."]}}